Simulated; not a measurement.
{"formula": "C11H12N4O8Zn2", "space_group": "P-1", "property": "effective masses", "method": {"name": "r²SCAN+rVV10 without spin–orbit coupling or phonons, as the bare bands' conductivity masses, averaged over each edge's carriers at 300 K", "program": "The DFT code and BoltzTraP2 26.3.1"}, "notes": ["A carrier's mass is the harmonic mean over directions.", "The distance to the next band is the least at one k-point, among the states within 0.1 eV of the edge.", "A density-of-states mass gives the effective density of states at 300 K, and can lie under the conductivity mass where a band isn't parabolic.", "Values are capped at 50 mₑ. A heavier mass is only rough, and the interpolation's noise can make it far too light.", "Coordinates of k are in the reciprocal axes of the conventional cell.", "The remaining notes are on the crystal's structure and ground state.", "The gap in r²SCAN+rVV10 is typically 20 to 30% too narrow, by our tests."], "caution": "Some of these results are doubtful; see the notes after them.", "structure": {"cell": {"a": 7.558, "b": 8.7, "c": 11.013, "alpha": 80.48, "beta": 83.75, "gamma": 74.58}, "sites": [["Zn", "2i", 0.02, 0.2987, 0.3075], ["Zn", "2i", 0.1127, 0.0269, 0.6015], ["C", "2i", 0.0059, 0.9244, 0.9923], ["C", "2i", -0.004, 0.6212, 0.3669], ["C", "2i", 0.0391, 0.8727, 0.8685], ["C", "2i", 0.2209, 0.71, 0.2758], ["C", "2i", 0.2481, 0.5508, 0.2583], ["C", "2i", 0.3468, 0.2188, 0.8852], ["C", "2i", 0.3387, 0.6817, 0.5634], ["C", "2i", 0.3578, 0.7932, 0.2311], ["C", "2i", 0.4669, 0.4564, 0.8569], ["C", "2i", 0.4258, 0.2963, 0.1911], ["C", "2i", 0.4892, 0.5792, 0.494], ["O", "2i", 0.0364, 0.2373, 0.1443], ["O", "2i", 0.1331, 0.9409, 0.7866], ["O", "2i", 0.0971, 0.0926, 0.4129], ["O", "2i", 0.232, 0.6115, 0.634], ["O", "2i", 0.3283, 0.8305, 0.5468], ["O", "2i", 0.3332, 0.5239, 0.9177], ["O", "2i", 0.3568, 0.114, 0.6033], ["O", "2i", 0.359, 0.9311, 0.2482], ["N", "2i", 0.0573, 0.7527, 0.3473], ["N", "2i", 0.1062, 0.4933, 0.3153], ["N", "2i", 0.4004, 0.4666, 0.1986], ["N", "2i", 0.4945, 0.296, 0.8366], ["H", "2i", 0.0185, 0.1635, 0.93], ["H", "2i", 0.1322, 0.386, 0.5825], ["H", "2i", 0.2004, 0.0268, 0.3674], ["H", "2i", 0.255, 0.2934, 0.9473], ["H", "2i", 0.27, 0.2075, 0.8101], ["H", "2i", 0.3262, 0.2799, 0.1333], ["H", "2i", 0.4041, 0.0988, 0.9334], ["H", "2i", 0.4302, 0.0759, 0.6751], ["H", "2i", 0.4195, 0.3632, 0.5686], ["H", "2i", 0.4508, 0.1216, 0.5357], ["H", "2i", 0.4351, 0.7502, 0.8468], ["H", "2i", 0.4095, 0.2318, 0.2839]], "relaxed_in": "r²SCAN+rVV10", "starting_structure": "a measured one from the Crystallography Open Database"}, "values": {"electron_mass_mₑ": 24, "electron_masses_by_direction_mₑ": {"along [1−10]": 8.8, "at 5° from c": "over 50", "at 15° from [110]": "over 50"}, "electron_density_of_states_mass_mₑ": 12, "effective_density_of_conduction_states_at_300_K_per_cm3": 1e+21, "conduction_bottom_at": "zone-boundary point k = (0.5, 0.5, 0.5)", "distance_to_the_next_conduction_band_eV": 0.55, "hole_mass_mₑ": 7.1, "hole_masses_by_direction_mₑ": {"at 18° from the normal to the ab plane": 3.1, "at 16° from a": 16, "at 4° from the normal to the ac plane": 27}, "hole_density_of_states_mass_mₑ": 8.2, "effective_density_of_valence_states_at_300_K_per_cm3": 5.9e+20, "valence_top_at": "near k = (−0.11, 0.15, 0.44)", "distance_to_the_next_valence_band_eV": 0.01}, "ground_state": {"method": "r²SCAN+rVV10", "program": "dft", "energy_above_hull_meV_per_atom": 159, "magnetic_order": "none"}, "notes_on_the_results": {"notes": ["Electrons, whose edge lies at the zone-boundary point k = (0.5, 0.5, 0.5): 8.83 mₑ along [1−10], 130 at 5° from c and 550 at 15° from [110], with a harmonic mean of 24.4. Their density-of-states mass, with all bands and valleys, is 12.0 mₑ. At the edge's own wavevector, the next band lies 0.61 eV higher. Among the states within 0.1 eV of the edge, that vertical distance falls to about 0.55 eV.", "The remaining notes are on the crystal's structure and ground state.", "Its volume ends 7% smaller than in the measured structure from which it began."], "on_the_method": {"known_error": "We have no test on bands as narrow as its electrons' and holes', whose masses depend strongly on the functional, and whose real carriers often hop as small polarons."}}, "run_times": {"this_property": ["r²SCAN+rVV10 single point with band energies, 6 runs (74 atoms, 18 k-points): from 10 s (bands at 1 k-point) to 81 s (bands at 320 k-points) on 16 vCPUs (AMD EPYC), summing to 5.2 min.", "BoltzTraP2, band interpolation and Boltzmann transport (74 atoms, 3 bands, 492 irreducible k-points): 5 s on 4 vCPUs (AMD EPYC).", "Together these used 84 vCPU-minutes."]}}